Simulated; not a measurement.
{"formula": "Zr11Co4Ga9", "space_group": "Cmmm", "property": "Bader charges", "method": {"name": "r²SCAN, with Bader's analysis of the density", "program": "our DFT code", "known_error": "In our tests on over 100 crystals, our DFT code's and VASP's mean charges of an element differed by 0.01 e in the median, and by about 0.3 e at most, in perchlorates, where our DFT code's match a calculation with all the electrons."}, "notes": ["Sites are numbered by element in the order of the structure's list, and are given only where an element's atoms differ by 0.05 e or more.", "A Bader charge is not an oxidation state: in a salt it's usually smaller, and in an alloy it also counts how the atoms share the space.", "Our own script averages the atoms' charges, and gives any maximum of the density on a bond between two like atoms of a non-metal or metalloid to those atoms.", "Electrons between the atoms, as in an electride, count as an atom's unless the density has a maximum there.", "The remaining notes are on the crystal's structure and ground state.", "r²SCAN puts the magnetic metals Cr, Fe and Co too low in energy beside many of their compounds, so one that has been made can seem unstable, most of all where that element is among its competing phases."], "values": {"mean_charges_e": {"Zr": 1.23, "Co": -1.36, "Ga": -0.9}, "charges_of_unlike_sites_e": {"Zr1": 0.99, "Zr2": 1.45, "Zr3": 0.94, "Zr4": 1.45, "Zr5": 1.21, "Ga1": -0.77, "Ga2": -0.93, "Ga3": -0.9}, "mean_basin_volumes_Å3": {"Zr": 15.5, "Co": 16.7, "Ga": 20.4}}, "structure": {"cell": {"a": 13.017, "b": 19.721, "c": 3.276}, "sites": [["Zr", "2a", 0, 0, 0], ["Zr", "4g", 0.3133, 0, 0], ["Zr", "4i", 0, 0.1598, 0], ["Zr", "4i", 0, 0.3767, 0], ["Zr", "8p", 0.238, 0.1717, 0], ["Co", "8q", 0.1567, 0.397, 0.5], ["Ga", "2c", 0.5, 0, 0.5], ["Ga", "8q", 0.1034, 0.2665, 0.5], ["Ga", "8q", 0.1476, 0.0704, 0.5]], "relaxed_in": "r²SCAN", "starting_structure": "a calculated one from the Alexandria database"}, "ground_state": {"method": "r²SCAN", "program": "our DFT code", "energy_above_hull_meV_per_atom": 71, "magnetic_order": "none"}, "run_times": {"this_property": ["Our DFT code, r²SCAN single point with Bader charges (24 atoms, 216 k-points): 64 s on 16 vCPUs (Intel Xeon)."]}}